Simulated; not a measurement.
{"formula": "C12H10N4", "space_group": "P2_1/c", "property": "band gap under pressure", "method": {"name": "r²SCAN+rVV10, from cells of slightly less and more volume with the shape and atoms relaxed, at 0 K", "program": "dft", "known_error": "In our tests of r²SCAN on nine mostly stiff crystals without moments, the gap's dE/d ln V was on average 1.0 eV from the measured one and its dE/dP 7 meV per GPa, though a soft crystal's error per GPa can be many times that."}, "notes": ["Its molecules, chains or layers are only weakly bound to one another, so the modulus, and any slope per GPa, is rough.", "The remaining notes are on the crystal's structure and ground state.", "In a crystal of molecules, the gap in r²SCAN+rVV10 was typically 35 to 45% narrower than by G₀W₀ in our tests."], "caution": "Some of these results are doubtful; see the notes after them.", "structure": {"cell": {"a": 3.66, "b": 10.826, "c": 12.586, "beta": 89.9}, "sites": [["C", "4e", 0.0258, 0.2394, 0.1554], ["C", "4e", 0.1044, 0.2261, 0.2628], ["C", "4e", 0.2302, 0.0443, 0.1187], ["C", "4e", 0.2575, 0.1157, 0.2985], ["C", "4e", 0.3216, 0.0228, 0.2237], ["C", "4e", 0.3442, 0.1015, 0.4104], ["H", "4e", 0.0925, 0.6753, 0.8744], ["H", "4e", 0.0482, 0.1998, 0.8186], ["H", "4e", 0.2713, 0.5273, 0.5594], ["H", "4e", 0.3015, 0.1806, 0.4631], ["H", "4e", 0.4445, 0.5637, 0.748], ["N", "4e", 0.0865, 0.1507, 0.0837], ["N", "4e", 0.4668, 0.5019, 0.946]], "relaxed_in": "r²SCAN+rVV10", "starting_structure": "a measured one from the Crystallography Open Database"}, "values": {"gap_slope_with_pressure_meV_per_GPa": -56.2, "gap_slope_with_log_volume_eV": 0.67, "least_direct_gap_slope_with_log_volume_eV": 0.67, "hydrostatic_bulk_modulus_GPa": 11.9}, "ground_state": {"method": "r²SCAN+rVV10", "program": "dft", "energy_above_hull_meV_per_atom": 278, "band_gap_eV": 2.39, "magnetic_order": "none"}, "notes_on_the_results": {"notes": ["With 2% less and more volume (steps of 0.02 in ln V), and the shape and atoms relaxed, the pressure changes by +0.26 and −0.22 GPa, which is a bulk modulus of 11.9 GPa. Each 1% of volume changes a by 0.51%, b by 0.29% and c by 0.19%, and the angles too.", "The r²SCAN+rVV10 gap changes by −14 meV when squeezed and by +13 meV when stretched, so dE/d ln V is 0.67 eV and dE/dP is −56.2 meV per GPa.", "The gap stays direct, so the least direct gap has nearly the same slope.", "A slope of under 1 eV in the volume is within the method's error, so even its sign is unsure.", "The remaining notes are on the crystal's structure and ground state.", "Its volume ends 8% smaller than in the measured structure from which it began. The calculation leaves out thermal and zero-point expansion."]}, "run_times": {"this_property": ["r²SCAN+rVV10 relaxation in a fixed cell, 9 runs (52 atoms, 90 k-points): from 18 s (6 steps) to 62 s (7 steps) on 16 vCPUs, summing to 5.0 min.", "r²SCAN+rVV10 single point with band energies, 3 runs (52 atoms, bands at 28 k-points): from 6 s to 22 s (both of those: 20 k-points) on 16 vCPUs, summing to 35 s.", "Together these used 89 vCPU-minutes."]}}